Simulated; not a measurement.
{"formula": "Au2(Se2O5)(SeO3)2", "space_group": "C2/c", "property": "spin–orbit splittings at the band edges", "method": {"name": "r²SCAN with spin–orbit coupling", "program": "dft", "known_error": "In our tests on 11 semiconductors with no atom heavier than tellurium, r²SCAN's split-off energies were typically 5% under the measured ones (in Carrier and Wei, arXiv:cond-mat/0403409), while its gaps are usually too narrow, and its spin splittings have had only one test against measurement (Sakano et al., arXiv:1205.3005)."}, "notes": ["The bands, and so the gap, were made self-consistent with spin–orbit coupling, with no atom moved.", "The crystal has an inversion, which with time reversal keeps every level twofold, so no band's spins are split.", "Coordinates of k are in the reciprocal axes of the conventional cell.", "The remaining notes are on the crystal's structure and ground state.", "In our tests on compounds of Rh, Ir, Pd, Pt or Au with oxygen or a halogen, the gap in r²SCAN was typically 30 to 50% narrower than HSE06's, which may itself be too wide."], "structure": {"cell": {"a": 20.503, "b": 4.189, "c": 13.412, "beta": 115.25}, "sites": [["Au", "4a", 0, 0, 0], ["Au", "4c", 0.25, 0.25, 0], ["Se", "8f", 0.0757, 0.2509, 0.2486], ["Se", "8f", 0.1675, 0.2377, 0.5877], ["O", "4e", 0, 0.0173, 0.25], ["O", "8f", 0.0342, 0.3575, 0.1096], ["O", "8f", 0.0966, 0.0102, 0.499], ["O", "8f", 0.1285, 0.0451, 0.7537], ["O", "8f", 0.1772, 0.4122, 0.4777], ["O", "8f", 0.2337, 0.0501, 0.1243]], "relaxed_in": "r²SCAN", "starting_structure": "a measured one from the Crystallography Open Database"}, "values": {"r²SCAN_gap_without_the_coupling_eV": 1.94, "r²SCAN_gap_with_the_coupling_eV": 1.99, "valence_top_at": "near k = (1, 0.47, 0)", "conduction_bottom_at": "Γ", "valence_spin_splitting_meV": 0, "valence_spin_splitting_coefficient_α_eV_Å": 0, "conduction_spin_splitting_meV": 0, "conduction_spin_splitting_coefficient_α_eV_Å": 0}, "ground_state": {"method": "r²SCAN", "program": "dft", "energy_above_hull_meV_per_atom": 0, "magnetic_order": "none"}, "notes_on_the_results": {"notes": ["Without the coupling, neither edge is a threefold level that lies clear of the other bands, so no split-off energy is given."]}, "run_times": {"this_property": ["r²SCAN+SOC single point with band energies (34 atoms, 24 k-points, with a search for the band edges over many further k-points): 48 s on 16 vCPUs (AMD EPYC)."]}}